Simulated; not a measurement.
{"property": "capture of carriers at a defect's level", "host": "silicon", "formula": "Si", "space_group": "Fd-3m", "defect": "C on a site of Si next to an interstitial Cl", "symbol": "C_Si–Cl_i", "level": "(0/-1)", "method": "Every value is calculated by DFT, and not measured, in our plane-wave PAW DFT code. Each is under its method's name: the screened hybrid HSE06; DD-r²SCAN, which is r²SCAN with a share of 1/ε∞ = 0.089 of unscreened exact exchange; the middle-range hybrid HISS; or plain r²SCAN, whose gap is too narrow. The cell has 216 sites, on r²SCAN's lattice, with a shifted 2×2×2 k-mesh and smooth cutoffs centred on 390 eV (HSE06, DD-r²SCAN, HISS and r²SCAN). Each charge's start came from a search of many sites, shapes and spins in r²SCAN and HSE06, on an earlier build. HSE06 relaxed those starts. To find two states that a downhill path joins, one charge's structure is then given the other charge and relaxed. Each method relaxed both states at those spins, and followed each along the line through the minima, with closed shells kept unpolarised. Lower electronic states were searched for at both minima's structures, and not at the other points. The points take a looser SCF tolerance than the default, which moved a test's energy by under 0.2 meV. Where the carrier leaves its orbital on the defect, the difference of the two curves is extended as a straight line. Levels have Kumagai and Oba's correction (Phys. Rev. B 89, 195205), and count from that method's own band edges. Cross-sections follow Alkauskas, Yan and Van de Walle (Phys. Rev. B 90, 075202), on each method's anharmonic curves. All take HSE06's electron–phonon coupling with the bands within 26 meV of the edge, uncorrected for the cell's charge, and a point charge's Sommerfeld factor at HSE06's harmonic mean mass. That analysis is by our own code. There is no spin–orbit coupling, dispersion term, vibrational entropy or narrowing of the gap by vibrations.", "lab_check": {"result": "This kind missed most of the marks that were set before it was compared with measurements. Only its levels passed. The figures are HSE06's, mostly for Si, Ge and GaN, and no gate oxide or silicon nitride was checked.", "levels": "Passed in HSE06 and DD-r²SCAN, and missed in the other two. 55 of 57 were found, and missed by 0.13 eV on average (10% of the gap), and by up to 0.67. DD-r²SCAN's missed by 0.13, HISS's by 0.18 and r²SCAN's by 0.28. Differences within a host missed by 0.14 eV, which is 90% of their mean size, though those over 0.2 eV had the right sign in 93% of pairs. The only three in oxides (Ga₂O₃ and ZnO) were all about 0.4 eV too shallow (34 to 71% of their depth). HSE06's gaps of GaN and AlN are 8% too narrow, and the other hybrids' 5 to 16% too wide. Oxides' gaps may be further off.", "relaxation_energies": "Missed. 20 were too large by 0.17 eV on average (53% of the measured mean), as an offset and not a factor, and the other hybrids' were larger still. In GaN about 0.07 eV of that comes from how the measured ones are defined. Changes within a host were good to 28%, and those over 0.1 eV had the right sign in 96% of pairs. Ten phonon energies were 37% too low, largely as they leave out the ions beyond the cell.", "light": "Missed. All 16 energies were too low, by 0.45 eV on average (17%; DD-r²SCAN's missed by 12% and HISS's by 11%) and by up to 1.3 in ZnO, though changes over 0.2 eV within a host all had the right sign. Ten widths in GaN were within 11% on average, but their order was unreliable.", "cross_sections": "Missed badly. 30 of 44 got a value. The 16 that release under three times their relaxation energy were off by a median factor of 10, and by up to 10⁵. The other 14 were off by a median factor of about 6,000, and by up to 10¹⁰ or more, nearly all too low, as were all 7 at attractive centres.", "barriers": "Missed. The cross-sections' own had a value for only 11, which missed by 0.02 eV on average, or as much as their size. Of the 16 classical barriers on the curves, 8 were under 0.1 eV, and the rest were 0.12 to 2.3 eV. So a high barrier or a small cross-section here doesn't show that the real capture is slow."}, "known_error": "A random sample, of 69 levels of 25 defects, was repeated in HSE06 in a cell about twice as large, at one k-point. In gaps over 2 eV the levels moved by 0.3% of the gap on average, the relaxation energies by 1.5% of their mean and the barriers by 5% of theirs. In narrower gaps those were 1.3%, 7% and 27%, the last mostly in a few cases. Cross-sections typically moved under twofold, but at worst by over 10⁵ (in Ge). By the later, fuller set of those repeats, about one in nine distances between the minima, and one in seven Huang–Rhys factors, moved by 10% or more. Searching 26 crossings in all coordinates changed their barriers by about 20% of their mean, and lowered 5 by over 0.1 eV. In a small cell, VASP's HSE06 repeated 172 sums of the two relaxation energies to 0.3% of their mean in the wider gaps, and to 0.5% in the narrower. In one more it ended in another electronic state, and was 55% higher. A barrier that rests on an extended curve is rough. Searching 61 defects again, with three times the random moves, found a lower state at 7 of their 183 stable charges (4%).", "definitions": "Q is the mass-weighted distance along the straight line from the higher charge's minimum (x = 0) to the lower's (x = 1). A charge's relaxation energy is its energy at the other's structure above its own minimum. Its phonon energy is from the cell's curvature along Q about that minimum, and its Huang–Rhys factor counts the phonons in its relaxation. A barrier on the curves is the least classical energy at which the two states meet, with the carrier at its band's edge. Tunnelling or a crossing off the line can make a real activation energy far lower, and a repulsive centre's field adds to it. Marcus's is (released − λ)²/4λ, for the mean relaxation energy λ, where the two are within twofold. A capture is inverted if it releases more than the final charge's relaxation energy. Light's energies are vertical ones, between the level and that band's edge. They're given where they lie in the gap and both charges keep the carrier on the defect, and don't show that it glows. A width is at half height, for a Gaussian. It takes one vibration along the line for all those in the cell, and so is narrower than they would give wherever soft and stiff ones both take part. A cross-section is for direct capture by many phonons alone, into one final structure, and is the coefficient over √(3kT/m), with the density-of-states mass. It leaves out capture through excited or hydrogen-like states, other vibrations, Auger capture and light, so a real one can be far larger. The carrier is taken to be in its band, though many oxides trap holes by themselves. A host's atom between the sites, with an empty site beside it, has sometimes just swung aside by about 1 Å, with its bonds whole. A small v is a vacancy.", "notes_with_values_in_HSE06_unless_they_name_another_method": ["Some of these results are doubtful; see the notes after them."], "band_gap_eV": {"HSE06": 1.14, "DD-r²SCAN": 1.15, "HISS": 1.42, "r²SCAN": 0.77}, "level_above_valence_band_eV": {"HSE06": 1.21, "DD-r²SCAN": 1.19, "HISS": 1.52, "r²SCAN": 0.9}, "distance_between_the_minima_u½Å": {"HSE06": 1.2, "DD-r²SCAN": 1.12, "HISS": 1.28, "r²SCAN": 0.95}, "longest_move_of_an_atom_Å": {"HSE06": 0.18, "DD-r²SCAN": 0.16, "HISS": 0.19, "r²SCAN": 0.14}, "states": [{"charge": 0, "net_spin_μB": 1, "structure_in_HSE06": "One C lies on a 4-fold site of Si, with 4 Si at 1.96 to 2.00 Å. One Si lies between the sites, with 1 C at 1.96 Å, 1 Cl at 2.26 Å and 3 Si at 2.38 to 2.69 Å. One Cl lies between the sites, with 3 Si at 2.13 to 2.76 Å. A 4-fold site of Si is empty, 2.52 Å from the C, 1.10 Å from the Si and 1.30 Å from the Cl.", "relaxation_energy_eV": {"HSE06": 0.14, "DD-r²SCAN": 0.13, "HISS": 0.18, "r²SCAN": 0.08}, "phonon_energy_meV": {"HSE06": 27, "DD-r²SCAN": 29, "HISS": 29, "r²SCAN": 26}, "Huang_Rhys_factor": {"HSE06": 5.0, "DD-r²SCAN": 4.6, "HISS": 6.1, "r²SCAN": 3.2}}, {"charge": -1, "net_spin_μB": 0, "structure_in_HSE06": "One C lies on a 4-fold site of Si, with 4 Si at 1.96 to 2.00 Å. One Si lies between the sites, with 1 C at 2.00 Å, 3 Si at 2.39 to 2.51 Å and 1 Cl at 2.41 Å. One Cl lies between the sites, with 2 Si at 2.11 to 2.41 Å. A 4-fold site of Si is empty, 2.55 Å from the C, 1.27 Å from the Si and 1.27 Å from the Cl.", "relaxation_energy_eV": {"HSE06": 0.08, "DD-r²SCAN": 0.08, "HISS": 0.09, "r²SCAN": 0.04}, "phonon_energy_meV": {"HSE06": 25, "DD-r²SCAN": 27, "HISS": 28, "r²SCAN": 23}, "Huang_Rhys_factor": {"HSE06": 3.0, "DD-r²SCAN": 2.9, "HISS": 3.4, "r²SCAN": 1.8}}], "electron_capture": {"reaction": "C_Si–Cl_i(0) + e⁻ → C_Si–Cl_i(-1)", "centre": "neutral", "energy_released_eV": {"HSE06": -0.07, "DD-r²SCAN": -0.04, "HISS": -0.1, "r²SCAN": -0.13}, "barrier_on_the_curves_eV": {"HSE06": 0.08, "DD-r²SCAN": 0.05, "HISS": 0.1, "r²SCAN": 0.13}, "Marcus's_barrier_eV": {"HSE06": 0.07, "DD-r²SCAN": 0.05, "HISS": 0.1, "r²SCAN": 0.15}, "absorbed_light_that_frees_the_carrier_eV": {"HSE06": 0.07, "DD-r²SCAN": 0.09, "HISS": 0.08}, "direct_multiphonon_cross_section_at_300_K_cm²": {"HSE06": 6.4e-16, "DD-r²SCAN": 1e-15, "HISS": 2.3e-16, "r²SCAN": 1.2e-16}, "its_range_among_the_hybrids_in_decades": 0.6, "in_HSE06": {"coupling_eV_per_u½Å": 0.038, "coupling_taken_at": "C_Si–Cl_i(0)", "Sommerfeld_factor_at_300_K": 1.0, "coefficient_at_300_K_cm³_per_s": 1.3e-08, "cross_section_cm²": {"150 K": 8.9e-17, "450 K": 1.1e-15}, "its_activation_energy_near_300_K_eV": 0.05}}, "hole_capture": {"reaction": "C_Si–Cl_i(-1) + h⁺ → C_Si–Cl_i(0)", "centre": "attractive", "energy_released_eV": {"HSE06": 1.21, "DD-r²SCAN": 1.19, "HISS": 1.52, "r²SCAN": 0.9}, "barrier_rests_on_an_extended_curve_in": "HSE06, DD-r²SCAN, HISS and r²SCAN", "barrier_on_the_curves_eV": {"HSE06": "over 2.5", "DD-r²SCAN": "over 2.5", "HISS": "over 2.5", "r²SCAN": "over 2.5"}, "Marcus's_barrier_eV": {"HSE06": "over 2.5", "DD-r²SCAN": "over 2.5", "HISS": "over 2.5", "r²SCAN": "over 2.5"}, "emitted_light_eV": {"HSE06": 1.08, "DD-r²SCAN": 1.06, "HISS": 1.34}, "its_width_at_0_K_eV": {"HSE06": 0.16, "DD-r²SCAN": 0.16, "HISS": 0.19}, "doubts_on_the_cross_section": "In HSE06 the capture releases over three times its relaxation energy, where one vibration gives far too little, and other routes usually take over. An attractive centre often captures much faster through its hydrogen-like states.", "direct_multiphonon_cross_section_at_300_K_cm²": {"HSE06": "under 1e-24", "DD-r²SCAN": "under 1e-24", "HISS": "under 1e-24", "r²SCAN": "under 1e-24"}, "in_HSE06": {"coupling_eV_per_u½Å": 0.0058, "coupling_taken_at": "C_Si–Cl_i(0)", "Sommerfeld_factor_at_300_K": 6.9}}, "agreement_between_methods": {"the_level_lies": {"outside the gap": "HSE06, DD-r²SCAN, HISS and r²SCAN"}, "the_lower_barrier_on_the_curves_is": {"the electron's": "HSE06, DD-r²SCAN, HISS and r²SCAN"}, "the_electron's_capture_is": {"not inverted": "HSE06, DD-r²SCAN, HISS and r²SCAN"}, "the_hole's_capture_is": {"inverted": "HSE06, DD-r²SCAN, HISS and r²SCAN"}, "range_of_λ_among_the_hybrids_as_percent_of_its_mean": 25}, "atoms_in_HSE06": {"orbital_that_takes_the_carrier": "By Löwdin's projections at x = 0.5 and one k-point, which can make like atoms differ, it has 22% on Si1 (mostly p) and 6% on Si7 (mostly p), and 15% on the half of the atoms that is furthest from the defect.", "bonds_and_near_distances_that_change_most_Å_from_0_to_-1": ["Si3–Si1 2.687 → 2.513", "Si1–Cl1 2.262 → 2.414", "C1–Si1 1.961 → 2.001", "Si4–C1 1.995 → 1.966", "Si5–Cl1 2.133 → 2.105", "Si2–C1 1.986 → 1.959"], "columns": "atom | place at x = 0, in Å from the defect's middle | move to x = 1, in Å | moments at x = 0 and 1, in μB", "nearest_atoms": ["Cl1 | -1.38 0.26 0.65 | 0.05 0.03 0.01 | 0.02 0.00", "C1 | 1.21 0.92 -0.97 | 0.01 0.03 -0.01 | 0.04 0.00", "Si1 | 0.47 -0.73 -0.21 | 0.11 -0.10 -0.11 | 0.20 0.00", "Si2 | 2.25 2.06 0.28 | -0.01 0.01 -0.02 | 0.02 0.00", "Si3 | 2.33 -0.29 -2.09 | -0.02 -0.04 0.03 | 0.06 0.00", "Si4 | -0.06 2.06 -2.00 | 0.01 0.01 0.01 | 0.02 0.00", "Si5 | -2.08 1.36 2.34 | 0.00 -0.01 -0.02 | 0.02 0.00", "Si6 | 1.15 -1.80 1.81 | -0.02 0.00 -0.01 | 0.06 0.00", "Si7 | -1.51 -1.93 -1.03 | 0.00 0.02 0.03 | 0.06 0.00", "Si8 | -3.20 2.48 0.60 | 0.00 0.00 0.00 | 0.00 0.00", "Si9 | 3.77 0.93 -3.54 | -0.02 -0.01 0.01 | 0.03 0.00"]}, "curves_in_HSE06": {"columns": "x | Q in u½Å | the cell's energy in eV above its own minimum, of C_Si–Cl_i(0) | of C_Si–Cl_i(-1). Brackets mark a point that the curve leaves out, as one charge's electrons are changing their state there or before it, and a dash one that wasn't obtained.", "points": ["-3.64 | -4.38 | 2.631 | –", "-2.96 | -3.57 | 1.458 | –", "-2.35 | -2.83 | 0.768 | (0.926)", "-1.03 | -1.25 | 0.121 | (0.247)", "0.00 | 0.00 | 0.000 | 0.077", "0.25 | 0.30 | 0.008 | 0.048", "0.50 | 0.60 | 0.033 | 0.023", "0.75 | 0.90 | 0.075 | 0.006", "1.00 | 1.20 | 0.135 | 0.000", "2.20 | 2.65 | 0.712 | 0.223", "2.89 | 3.48 | 1.299 | 0.642", "3.64 | 4.38 | 2.212 | 1.434", "4.37 | 5.27 | (3.471) | 2.635"]}, "host_crystal": {"primitive_cell_Å": ["0.0000 2.7221 -2.7221", "-2.7221 -2.7221 0.0000", "0.0000 2.7221 2.7221"], "supercell_matrix": [[-3, -6, -3], [-3, 0, 3], [-3, 0, -3]], "nearest_image_Å": 16.3, "means_over_directions_in_HSE06": {"optical_permittivity": 11.22, "static_permittivity": 11.2}, "masses_of_one_band_and_valley_in_HSE06": {"electron": {"density_of_states": 0.32, "harmonic_mean": 0.26}, "hole": {"density_of_states": 0.57, "harmonic_mean": 0.22}}}, "notes_on_the_results": {"notes_with_values_in_HSE06_unless_they_name_another_method": ["This C_Si–Cl_i(-1) lies 0.09 eV above the lowest that was found at that charge, and so is metastable. The level between the two charges' lowest states is at 1.12 eV from the valence band's edge.", "In HSE06, DD-r²SCAN, HISS and r²SCAN the level lies outside the gap, so one of the two charges would give up its carrier to a band."]}, "run_times": ["HSE06 relaxation and search for lower electronic states in our DFT code, 4 runs (217 atoms): 39 to 49 s each on one H100.", "HSE06 in our DFT code: both charges' relaxations, the points of both curves, and the searches for lower electronic states (217 atoms): 387 s on one H100.", "HSE06 relaxation of the perfect supercell, and band edges in the primitive cell, in our DFT code (216 atoms): 16 s on one H200.", "HSE06 electron–phonon couplings with the band edges in our DFT code (217 atoms): 354 s on one H100.", "DD-r²SCAN in our DFT code: both charges' relaxations, the points of both curves, and the searches for lower electronic states (217 atoms): 560 s on one H100.", "DD-r²SCAN relaxation of the perfect supercell, and band edges in the primitive cell, in our DFT code (216 atoms): 20 s on one H200.", "HISS in our DFT code: both charges' relaxations, the points of both curves, and the searches for lower electronic states (217 atoms): 459 s on one H100.", "HISS relaxation of the perfect supercell, and band edges in the primitive cell, in our DFT code (216 atoms): 29 s on one H200.", "r²SCAN in our DFT code: both charges' relaxations, the points of both curves, and the searches for lower electronic states (217 atoms): 3,556 s on 32 vCPUs (AMD EPYC 9755).", "r²SCAN relaxation of the perfect supercell, and band edges in the primitive cell, in our DFT code (216 atoms): 44 s on 32 vCPUs (AMD EPYC)."]}